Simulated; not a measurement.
{"material": "amorphous Si₆₇N₂₃H₁₀ at 2.348 g/cm³", "family": "covalent amorphous films", "design": {"base": "Si", "second": "N", "second_percent": 23, "third": "H", "third_percent": 10, "fourth": null, "fourth_percent": 0, "packing": 94}, "nominal_atomic_percent": {"H": 10.0, "N": 23.0, "Si": 67.0}, "method": "One cell of this glass, which learned potentials quenched from the melt and DFT then relaxed. One cell's values scatter about the glass's. Springs hindered gas molecules from forming while it was hot, and where there is Si they also hinder any O from bonding to C or H. The density is an input. So fast a quench leaves far more dangling bonds than a real film has, and the composition may really crystallise or unmix. VASP then calculated the cells in r²SCAN+rVV10 at one k-point, without spin. A cell counts as relaxed if no force is over 0.15 eV/Å. A learned potential proposes how the ions follow a strain or a field, and directions in which it slides are pinned. That can leave one cell's modulus a fifth too high. The moduli are Voigt's averages, an upper bound. Neighbours are counted within 0.4 Å of the sum of their covalent radii but not across four-membered rings, and their means are over the atoms other than hydrogen. The mean bond length averages each kind of bond's median, and leaves out bonds to hydrogen. The formation energy is from the elements' crystals and molecules, whose runs had their own cutoff and k-meshes, with no correction. The electrons' responses are plain r²SCAN's. The spectrum is of independent electrons on a finer mesh, with the empty bands raised by HSE06's shift. The index is at 633 nm, from ε∞ in a finite field, with that spectrum's dispersion. A defect's absorption can pull a cell's index below √ε∞.", "check_against_measurements": {"summary": "Against measurements on deposited films, at their measured densities, this method's mean error, and its root-mean-square error in a change, were: Young's modulus 15% high and 31% (9 cases, and 4 with no value); index 31% high and 76% (10 cases, and 7 with no value); dielectric constant κ 4% low and 23% (13 cases, and 1 with no value). Over amorphous materials of all sorts, they were 1% high and 2% for 50 bond lengths, and 1% high and 13% for 53 coordination numbers. The index did no better than predicting no change. No formation energy or thermal conductivity was compared.", "properties": {"Young's modulus": {"bar": "missed, with an error in a change of 31%, against a bar of 22% and 143% for predicting no change", "least_change_taken_as_resolved": "37%"}, "dielectric constant κ": {"bar": "missed, with an error in a change of 23%, against a bar of 15% and 40% for predicting no change", "least_change_taken_as_resolved": "27%"}, "mean bond length": {"bar": "missed, with an error in a change of 2.7% among films, against a bar of 2% and 22% for predicting no change", "least_change_taken_as_resolved": "4%"}, "mean coordination number": {"bar": "missed, with an error in a change of 13% (15% among films), against a bar of 10% and 69% for predicting no change", "least_change_taken_as_resolved": "17%"}}, "failed": {"refractive index": "an error in a change of 76%, against a bar of 3.5% and 18% for predicting no change"}}, "atoms_in_the_cell": {"H": 11, "N": 25, "Si": 73}, "density_g_per_cm3": 2.348, "youngs_modulus_gpa": 113.5, "mean_coordination": 3.765, "mean_bond_length_angstrom": 2.105, "formation_energy_ev_per_atom": -0.227, "pressure_gpa": -0.183, "bulk_modulus_gpa": 74.691, "shear_modulus_gpa": 45.519, "hse06_gap_between_levels_at_gamma_ev": 0.662, "failures": ["It gave no response to a field. The electrons didn't reach self-consistency."], "structure_from_the_learned_potential": {"cubic_cell_side_angstrom": 11.948, "positions_angstrom": {"H": [[10.405, 6.541, 6.277], [9.249, 2.251, 5.177], [6.985, 1.291, 4.417], [10.673, 5.614, 9.365], [6.832, 3.905, 2.93], [6.324, 10.395, 2.02], [5.198, 8.02, 1.454], [9.42, 2.985, 2.599], [3.833, 9.952, 5.56], [7.431, 0.079, 0.986], [7.819, 9.876, 5.389]], "N": [[5.681, 2.4, 6.369], [7.321, 8.18, 11.86], [8.402, 6.365, 8.436], [8.942, 3.717, 9.633], [7.858, 3.489, 0.227], [5.535, 6.056, 3.717], [7.912, 6.555, 5.475], [5.753, 8.383, 5.28], [5.771, 11.528, 6.003], [9.741, 8.245, 10.072], [9.05, 5.52, 1.975], [4.901, 9.29, 10.697], [9.824, 8.017, 1.085], [9.771, 4.764, 4.482], [8.837, 5.97, 11.241], [6.542, 5.798, 1.083], [4.583, 11.269, 8.635], [7.498, 7.752, 2.839], [7.238, 8.929, 9.212], [8.793, 4.165, 6.894], [8.635, 1.178, 10.852], [11.548, 3.242, 5.87], [6.595, 11.407, 10.5], [9.232, 8.843, 7.334], [10.066, 7.441, 3.84]], "Si": [[1.423, 4.122, 8.525], [10.922, 9.352, 7.366], [9.079, 2.818, 11.125], [2.332, 7.51, 3.191], [5.706, 1.139, 5.166], [4.502, 7.405, 6.115], [4.4, 3.518, 6.783], [7.749, 5.632, 6.976], [0.785, 2.342, 1.655], [11.467, 8.81, 9.618], [9.822, 3.533, 5.642], [0.101, 10.56, 0.788], [0.11, 1.155, 10.006], [0.668, 8.765, 5.777], [2.396, 7.835, 7.024], [4.364, 3.741, 1.121], [4.113, 0.767, 3.411], [4.953, 10.988, 10.347], [5.251, 10.066, 5.103], [3.23, 8.795, 10.719], [5.865, 4.928, 2.447], [2.392, 1.104, 9.755], [6.216, 2.828, 11.811], [10.327, 11.528, 6.41], [5.51, 3.615, 9.725], [6.477, 2.106, 7.949], [1.165, 6.413, 1.54], [0.397, 2.401, 7.213], [3.11, 9.575, 2.473], [5.264, 6.068, 9.613], [6.72, 7.227, 4.35], [1.686, 5.61, 6.747], [0.221, 0.215, 2.562], [3.874, 6.158, 4.295], [8.682, 2.932, 8.114], [2.054, 0.798, 6.485], [9.404, 11.938, 9.806], [11.335, 10.958, 10.604], [9.24, 5.425, 9.652], [6.565, 7.519, 1.343], [9.948, 4.352, 2.827], [11.439, 2.78, 11.609], [0.879, 11.039, 5.478], [2.863, 11.353, 8.236], [5.136, 10.66, 2.878], [0.74, 4.574, 10.734], [9.583, 6.367, 5.076], [6.251, 8.232, 10.454], [2.93, 4.199, 5.162], [8.642, 8.05, 8.721], [10.402, 1.274, 8.04], [9.106, 7.205, 2.439], [3.427, 3.018, 8.879], [0.63, 4.378, 5.003], [7.144, 0.655, 11.599], [1.929, 9.271, 8.818], [2.635, 5.08, 0.16], [11.32, 8.657, 3.809], [2.343, 10.209, 0.39], [8.413, 10.25, 6.697], [2.191, 11.405, 3.633], [3.396, 0.244, 11.686], [3.097, 6.566, 10.448], [8.067, 5.144, 0.598], [10.788, 11.077, 4.154], [0.3, 4.447, 2.658], [3.177, 1.826, 1.523], [11.512, 8.38, 1.439], [7.511, 10.668, 9.175], [5.429, 5.621, 7.343], [5.983, 11.712, 7.716], [0.752, 6.941, 10.74], [9.006, 7.695, 11.532]]}}, "structure_relaxed_by_dft": {"cubic_cell_side_angstrom": 11.948, "positions_angstrom": {"H": [[10.441, 6.455, 6.265], [9.271, 2.187, 5.212], [6.951, 1.242, 4.33], [10.666, 5.652, 9.365], [6.826, 3.951, 3.002], [6.168, 10.454, 2.021], [5.198, 8.091, 1.523], [9.433, 2.967, 2.501], [3.851, 9.963, 5.648], [7.483, 0.116, 1.047], [8.198, 9.793, 5.004]], "N": [[5.693, 2.401, 6.344], [7.283, 8.195, 11.85], [8.374, 6.373, 8.42], [8.943, 3.738, 9.637], [7.845, 3.508, 0.217], [5.506, 6.133, 3.694], [7.95, 6.536, 5.442], [5.806, 8.406, 5.337], [5.829, 11.517, 6.046], [9.688, 8.27, 10.054], [9.046, 5.525, 1.945], [4.887, 9.331, 10.731], [9.796, 8.034, 1.054], [9.73, 4.7, 4.442], [8.796, 6.001, 11.223], [6.523, 5.825, 1.094], [4.563, 11.287, 8.687], [7.536, 7.751, 2.843], [7.197, 8.957, 9.175], [8.81, 4.16, 6.887], [8.626, 1.204, 10.848], [11.563, 3.28, 5.815], [6.585, 11.422, 10.575], [9.236, 8.811, 7.291], [10.193, 7.346, 3.799]], "Si": [[1.387, 4.104, 8.487], [10.939, 9.273, 7.444], [9.087, 2.842, 11.131], [2.153, 7.463, 3.132], [5.718, 1.123, 5.162], [4.511, 7.404, 6.099], [4.392, 3.512, 6.733], [7.757, 5.62, 6.949], [0.765, 2.362, 1.681], [11.436, 8.809, 9.681], [9.823, 3.498, 5.624], [0.05, 10.593, 0.811], [0.058, 1.181, 10.042], [0.673, 8.683, 5.935], [2.47, 7.823, 7.131], [4.363, 3.728, 1.152], [4.01, 0.768, 3.501], [4.935, 11.034, 10.4], [5.262, 10.073, 5.154], [3.232, 8.808, 10.809], [5.858, 4.956, 2.468], [2.326, 1.113, 9.726], [6.205, 2.846, 11.801], [10.547, 11.509, 6.457], [5.486, 3.613, 9.71], [6.489, 2.129, 7.937], [1.112, 6.405, 1.34], [0.429, 2.412, 7.114], [2.962, 9.613, 2.594], [5.242, 6.079, 9.568], [6.747, 7.244, 4.352], [1.756, 5.62, 6.741], [0.116, 0.243, 2.571], [3.82, 6.224, 4.262], [8.697, 2.934, 8.125], [2.172, 0.845, 6.458], [9.363, 11.934, 9.809], [11.285, 10.967, 10.639], [9.227, 5.452, 9.645], [6.555, 7.549, 1.361], [9.938, 4.338, 2.779], [11.433, 2.807, 11.638], [0.886, 10.962, 5.733], [2.854, 11.35, 8.253], [5.009, 10.655, 2.933], [0.755, 4.551, 10.706], [9.627, 6.314, 5.046], [6.218, 8.262, 10.438], [2.945, 4.208, 5.107], [8.599, 8.068, 8.688], [10.474, 1.297, 8.104], [9.146, 7.2, 2.437], [3.4, 3.014, 8.837], [0.632, 4.474, 4.978], [7.161, 0.677, 11.654], [1.92, 9.267, 8.91], [2.684, 5.058, 0.126], [11.658, 8.356, 3.789], [2.294, 10.225, 0.46], [8.663, 10.18, 6.377], [2.019, 11.464, 3.732], [3.306, 0.264, 11.687], [3.112, 6.593, 10.483], [8.04, 5.168, 0.583], [10.922, 10.836, 4.172], [0.286, 4.506, 2.607], [3.155, 1.814, 1.561], [11.483, 8.382, 1.35], [7.453, 10.709, 9.185], [5.434, 5.603, 7.292], [5.971, 11.751, 7.773], [0.711, 6.908, 10.768], [8.956, 7.725, 11.512]]}}, "run_times": ["melt and quenches on learned NEPs in LAMMPS, and an anneal on PET-MAD-S 1.6, 6 runs (109 atoms): 3,534 to 7,419 s each on 4 vCPUs (AMD EPYC, Intel Xeon).", "r²SCAN+rVV10 relaxation in VASP, 6 runs (109 atoms): 566 to 954 s each on 16 vCPUs (AMD EPYC).", "r²SCAN response to a field in VASP, 2 runs (109 atoms): 1,750 to 3,063 s each on 16 vCPUs (AMD EPYC).", "r²SCAN+rVV10 force constants in VASP, 2 runs (109 atoms): 749 to 832 s each on 16 vCPUs (AMD EPYC).", "r²SCAN+rVV10 elastic constants in VASP, 6 runs (109 atoms): 815 to 1,446 s each on 16 vCPUs (AMD EPYC).", "HSE06 levels in VASP, 4 runs (109 atoms): 96 to 132 s each on 16 vCPUs (AMD EPYC).", "r²SCAN optical spectrum in VASP, 4 runs (109 atoms): 352 to 439 s each on 16 vCPUs (AMD EPYC, Intel Xeon).", "r²SCAN response to a field in VASP, with no result, 2 runs: 56 to 5,016 s each on 16 vCPUs (Intel Xeon)."]}